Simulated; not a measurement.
{"formula": "C18H30O2", "space_group": "P-1", "property": "refractive index and optical absorption", "method": {"name": "r²SCAN+rVV10 by independent particles, moved to HSE06's gap, without excitons, local fields, phonons or spin–orbit coupling", "program": "dft", "known_error": "In our tests on three crystals of molecules or rare-gas atoms the refractive index was 6 to 9% too high, partly because their relaxed cells are denser than the measured ones."}, "notes": ["Local fields, which are strong in a molecule or a molecular ion, would lower the index most along its bonds, and can halve the birefringence, though they hardly changed a carbonate's.", "The onsets rest on HSE06's gap, which is too narrow in such crystals, and leave out excitons, which lower a real edge and so take back much of that error, or reverse it. In our two tests, that gap lay 0.3 and 0.4 eV above the measured edge of absorption.", "Coordinates of k are in the reciprocal axes of the conventional cell.", "The remaining notes are on the crystal's structure and ground state.", "In a crystal of molecules, the gap in r²SCAN+rVV10 was typically 35 to 45% narrower than by G₀W₀ in our tests."], "values": {"refractive_index_at_long_wavelengths": 1.66, "electronic_permittivity": 2.76, "refractive_index_at_589_nm": 1.69, "refractive_index_at_589_nm_by_polarisation": {"at 54° from a": 1.57, "at 46° from c": 1.73, "at 49° from a": 1.77}, "birefringence_at_long_wavelengths": 0.173, "birefringence_at_589_nm": 0.197, "abbe_number": 32, "onset_of_direct_absorption_at_1_per_μm_eV": 4.52, "onset_above_band_gap_eV": 0.13, "onset_of_direct_absorption_at_10_per_μm_eV": 4.57, "direct_absorption_at_589_nm_per_μm": 0, "efficiency_of_an_ideal_solar_cell_0.5_μm_thick_by_direct_absorption_percent": 0.0}, "structure": {"cell": {"a": 6.353, "b": 6.401, "c": 10.566, "alpha": 91.88, "beta": 105.73, "gamma": 108.59}, "sites": [["C", "2i", 0.0189, 0.2474, 0.3046], ["C", "2i", 0.1095, 0.3218, 0.9554], ["C", "2i", 0.2429, 0.8619, 0.7143], ["C", "2i", 0.2781, 0.0622, 0.6342], ["C", "2i", 0.3205, 0.6889, 0.6541], ["C", "2i", 0.3331, 0.0908, 0.9388], ["C", "2i", 0.375, 0.9346, 0.8616], ["C", "2i", 0.4549, 0.1515, 0.0733], ["C", "2i", 0.4732, 0.7785, 0.3333], ["H", "2i", -0.0337, 0.359, 0.8886], ["H", "2i", 0.053, 0.4005, 0.2589], ["H", "2i", 0.0507, 0.2387, 0.0346], ["H", "2i", 0.088, 0.1362, 0.262], ["H", "2i", 0.1126, 0.2909, 0.4105], ["H", "2i", 0.1669, 0.1545, 0.649], ["H", "2i", 0.2141, 0.9937, 0.5291], ["H", "2i", 0.2152, 0.637, 0.5506], ["H", "2i", 0.255, 0.4769, -0.0026], ["H", "2i", 0.2946, 0.541, 0.7051], ["H", "2i", 0.3514, 0.8636, 0.3404], ["H", "2i", 0.4147, 0.6914, 0.2326], ["H", "2i", 0.4173, 0.2719, 0.1293], ["H", "2i", 0.4601, 0.6531, 0.4011], ["H", "2i", 0.5028, 0.7536, 0.6562], ["O", "2i", 0.1699, 0.1804, 0.8762]], "relaxed_in": "r²SCAN+rVV10", "starting_structure": "a measured one from the Crystallography Open Database"}, "ground_state": {"method": "r²SCAN+rVV10", "program": "dft", "energy_above_hull_meV_per_atom": 109, "magnetic_order": "none"}, "notes_on_the_results": {"notes": ["Every transition is moved up by 0.83 eV, which makes the least direct gap 4.52 eV, as in HSE06. The band gap in HSE06 is 4.40 eV, and without phonons nothing is absorbed between the two.", "The transition across r²SCAN+rVV10's least direct gap, at the zone-boundary point k = (−0.5, 0.5, 0.5), is weak: its Kane energy 2|p|²/m is 0.87 eV, as a mean over polarisations. The first transition at that point whose mean Kane energy is 1 eV or more lies 0.53 eV higher. But absorption is strong just above that gap, so the transition across the least direct gap doesn't describe the edge.", "Some polarisation reaches 1 per μm at 4.52 eV, and each has done so by 5.90 eV. But they don't all reach it at once until 6.47 eV.", "Up to 12 eV, the mean ε₂, smoothed by 0.1 eV, has peaks of 1.6 at 4.7 eV, 1.5 at 5.4 eV, 2.2 at 6.0 eV and 2.0 at 6.7 eV.", "The remaining notes are on the crystal's structure and ground state.", "Its volume ends 6% smaller than in the measured structure from which it began. The calculation leaves out thermal and zero-point expansion."]}, "run_times": {"this_property": ["HSE06 single point with band energies (50 atoms, 18 k-points, bands at 6 k-points): 14 s on 16 vCPUs (AMD EPYC).", "r²SCAN+rVV10 single point with independent-particle optics (50 atoms, 48 k-points, 163 bands, k·p interpolation between the k-points): 22 s on 16 vCPUs (AMD EPYC).", "r²SCAN+rVV10 single point with independent-particle optics (50 atoms, 48 k-points, 1 k-point for the optics, 71 empty bands): 18 s on 16 vCPUs (AMD EPYC).", "Together these used 14 vCPU-minutes."]}}